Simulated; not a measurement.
{"formula": "Na2Al2Si3O10·2H2O", "space_group": "Fdd2", "property": "electric field gradients and quadrupole couplings", "method": {"name": "r²SCAN", "program": "dft", "known_error": "In our tests on 74 crystals, 83 quadrupole couplings of various elements lay typically 10% from the measured ones, and within 25% four times in five, though small ones can be far off."}, "notes": ["The gradients are for atoms at rest. Vzz is the tensor's principal value of largest size. A coupling is the size of eQVzz/h, for the isotope's tabulated quadrupole moment Q (Stone, IAEA, INDC(NDS)-0833, 2021). A site's number counts its element's sites in the structure's order.", "Our tests had no ²H. Where water or a CH₃, NH₃ or NH₄ group turns, a measured coupling is an average, and can be far smaller.", "The remaining notes are on the crystal's structure and ground state.", "The gap in r²SCAN is typically 20 to 30% too narrow, by our tests."], "caution": "Some of these results are doubtful; see the notes after them.", "values": {"sites": {"Na": {"Vzz_1e21_V_per_m2": -0.69, "asymmetry": 0.71, "isotope": "23Na", "quadrupole_coupling_size_MHz": 1.73, "highest_NQR_line_MHz": 0.936}, "Al": {"Vzz_1e21_V_per_m2": 0.41, "asymmetry": 0.39, "Vzz_axis": "at 55° to its shortest bond (to O)", "isotope": "27Al", "quadrupole_coupling_size_MHz": 1.45, "highest_NQR_line_MHz": 0.424}, "H1": {"Vzz_1e21_V_per_m2": 3.49, "asymmetry": 0.12, "isotope": "2H", "quadrupole_coupling_size_MHz": 0.241, "highest_NQR_line_MHz": 0.188}, "H2": {"Vzz_1e21_V_per_m2": 4.05, "asymmetry": 0.1, "isotope": "2H", "quadrupole_coupling_size_MHz": 0.28, "highest_NQR_line_MHz": 0.217}, "Si1": {"Vzz_1e21_V_per_m2": 1.53, "asymmetry": 0.85}, "Si2": {"Vzz_1e21_V_per_m2": 1.44, "asymmetry": 0.11}, "O1": {"Vzz_1e21_V_per_m2": 6.05, "asymmetry": 0.56, "isotope": "17O", "quadrupole_coupling_size_MHz": 3.74, "highest_NQR_line_MHz": 1.07}, "O2": {"Vzz_1e21_V_per_m2": 5.98, "asymmetry": 0.45, "isotope": "17O", "quadrupole_coupling_size_MHz": 3.7, "highest_NQR_line_MHz": 1.07}, "O3": {"Vzz_1e21_V_per_m2": -14.3, "asymmetry": 0.83, "isotope": "17O", "quadrupole_coupling_size_MHz": 8.86, "highest_NQR_line_MHz": 2.41}, "O4": {"Vzz_1e21_V_per_m2": 8.46, "asymmetry": 0.42, "isotope": "17O", "quadrupole_coupling_size_MHz": 5.24, "highest_NQR_line_MHz": 1.52}, "O5": {"Vzz_1e21_V_per_m2": 5.59, "asymmetry": 0.46, "isotope": "17O", "quadrupole_coupling_size_MHz": 3.46, "highest_NQR_line_MHz": 0.999}, "O6": {"Vzz_1e21_V_per_m2": 6.1, "asymmetry": 0.4, "isotope": "17O", "quadrupole_coupling_size_MHz": 3.78, "highest_NQR_line_MHz": 1.1}}}, "structure": {"cell": {"a": 18.266, "b": 18.591, "c": 6.585}, "sites": [["Na", "16b", 0.0297, 0.2193, 0], ["Al", "16b", 0.0366, 0.4054, 0.2523], ["H", "16b", 0.051, 0.3562, 0.8309], ["H", "16b", 0.1026, 0.3118, 0.6875], ["Si", "8a", 0, 0, 0.3672], ["Si", "16b", 0.0975, 0.0382, 0.9944], ["O", "16b", 0.0225, 0.4308, 0.0002], ["O", "16b", 0.0449, 0.0978, 0.8914], ["O", "16b", 0.0559, 0.3108, 0.7567], ["O", "16b", 0.0702, 0.0226, 0.2277], ["O", "16b", 0.0687, 0.3167, 0.2577], ["O", "16b", 0.0984, 0.4641, 0.3672]], "relaxed_in": "r²SCAN", "starting_structure": "a measured one from the Crystallography Open Database"}, "ground_state": {"method": "r²SCAN", "program": "dft", "energy_above_hull_meV_per_atom": 0, "magnetic_order": "none"}, "notes_on_the_results": {"notes": ["By Löwdin's projections, Al's p orbital along the axis of Vzz holds 0.38 electrons, and the two across it 0.39 each on average. These counts move charge from anions to cations, so they compare only between sites with like neighbours, and to about 0.03 electron. In our tests an imbalance of under 0.2 electron followed the gradient poorly.", "Where the asymmetry is near 1, Vzz's sign and axis say little.", "The remaining notes are on the crystal's structure and ground state.", "Learned potentials relaxed some other structures of this formula and put them higher, and DFT didn't calculate them, so one may still be lower."]}, "run_times": {"this_property": ["r²SCAN single point with electric field gradients (46 atoms, 81 k-points): 17 s on 16 vCPUs (AMD EPYC).", "r²SCAN single point (46 atoms, 81 k-points): 25 s on 16 vCPUs (AMD EPYC).", "Together these used 11 vCPU-minutes."]}}